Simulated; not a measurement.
{"formula": "Y3SiTe2", "space_group": "C2/c", "property": "optical response and colour of a metal", "method": {"name": "r²SCAN+rVV10", "program": "dft", "known_error": "In our tests on 21 metals, its reflectance near 633 nm missed the measured one by 4 percentage points in the median, but by 19 to 28 in copper, TiN and AuAl₂, and in an earlier test by 38 in VN."}, "notes": ["The spectrum is that of independent particles, without local fields or spin–orbit coupling. The free electrons' damping isn't calculated, but taken as 0.1 eV. The transitions between bands are smeared by 0.1 eV, and their lifetimes, which would smooth peaks and dips, are left out.", "A reflectance is a flat surface's at normal incidence, and the colour is that of its mirror reflection in daylight. They and ε are means over polarisations. The film is free-standing and has that mean ε, and the sunlight is AM1.5G. The sphere is far smaller than the wavelength, and a value for a range is a mean over photon energy.", "The lowest plasmon is taken as the first energy at which ε₁ rises through zero with an ε₂ under 2, or under 5 if that zero is sharp. The strongest peak of energy loss can lie far higher."], "values": {"unscreened_plasma_energy_of_free_electrons_eV": 3.52, "least_unscreened_plasma_energy_over_polarisations_eV": 3.16, "polarisation_of_plasmon_and_onset": "in the direction in which the crystal conducts best", "lowest_plasmon_eV": 1.07, "interband_onset_eV": null, "width_of_clear_window_above_plasmon_eV": 0.0, "reflectance_percent": {"450 nm": 34, "550 nm": 33, "633 nm": 31, "650 nm": 31}, "permittivity_at_633_nm": {"ε1": 7.1, "ε2": 7.4}, "interband_ε2": {"0.5 eV": 3.4, "0.75 eV": 2.7, "1 eV": 3.6, "1.25 eV": 3.3, "1.5 eV": 7.9, "2 eV": 7.3, "3 eV": 8.5, "5 eV": 8.9}, "colour_CIELAB": {"L*": 64, "a*": -2, "b*": -2, "C*": 3}, "sunlight_absorbed_by_an_opaque_piece_percent": 63, "daylight_through_a_10_nm_film_percent": 44, "width_of_hyperbolic_range_eV": 0.0, "absorption_of_a_small_sphere_in_water_um2_per_um3": {"400 to 700 nm": 13, "700 to 1350 nm": 10}, "mean_interband_ε2_from_800_to_2500_nm": 3.9}, "structure": {"cell": {"a": 7.508, "b": 12.785, "c": 7.364, "beta": 109.68}, "sites": [["Y", "4c", 0.25, 0.25, 0], ["Y", "8f", 0.2155, 0.0733, 0.4952], ["Si", "4e", 0, 0.9104, 0.25], ["Te", "4e", 0, 0.259, 0.25], ["Te", "4e", 0, 0.5809, 0.25]], "relaxed_in": "r²SCAN+rVV10", "starting_structure": "a calculated one from the Alexandria database"}, "ground_state": {"method": "r²SCAN+rVV10", "program": "dft", "energy_above_hull_meV_per_atom": 20, "magnetic_order": "none"}, "notes_on_the_results": {"notes": ["The free electrons' plasma energy is 3.52 eV (3.7 along b, 3.7 nearly perpendicular to the ab plane and 3.2 at 9° from a). The plasmon is given for light polarised in the direction in which the crystal conducts best. With the transitions between bands, the lowest plasmon lies at 1.07 eV, where that polarisation's ε₁ rises through zero and ε₂, with the free electrons' part, is 2.8. With such a loss a zero counts only if its width is under a fifth of its energy, and this one's width is 0.17 eV, which depends on the assumed damping.", "Up to 8 eV, the mean ε₂ of the transitions between bands has a local peak of 9.4 at 4.6 eV. For light polarised in the direction in which the crystal conducts best, the ε₂ of the transitions between bands is already over 1 at 0.3 eV, the lowest energy that is looked at, so no onset is given. It is over 1 at the plasmon, so no clear window, in which it would stay under 1, opens there.", "At 633 nm, depending on the polarisation, the reflectance runs from 27 to 35%, a contrast of 8 points.", "Between 0.5 and 5 eV, a small sphere of it in water absorbs with its most prominent peak at 0.99 eV, where its cross-section for each volume is 28 μm² per μm³ and ε is −3.5 + 2.3i for the polarisation that absorbs most. By 5 eV that cross-section has risen further, to 44. The sphere's plasmon needs ε₁ near −3.5 and a small ε₂.", "From 0.79 eV to 1.09 eV, ε₁ is negative for one polarisation and positive for another, and that is the widest of several such stretches. But to count as hyperbolic it has to be larger in size than ε₂ in both, and no such range is 0.05 eV wide. Within that stretch it comes nearest at 1.06 eV, where ε is −1.0 + 2.7i perpendicular to the ab plane and 2.4 + 7.5i along a.", "The remaining notes are on the crystal's structure and ground state.", "The crystal lies 20 meV per atom above another structure of this formula, one built by analogy with a form of Nd₃SiTe₂, in space group Fddd."]}, "run_times": {"this_property": ["r²SCAN+rVV10 single point with independent-particle optics (12 atoms, 192 k-points, 192 bands, k·p interpolation between the k-points): 1.9 min on 16 vCPUs (Intel Xeon)."]}}